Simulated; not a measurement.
{"formula": "C6H9GdO9", "space_group": "P2_1", "property": "Mössbauer parameters", "of": {"nucleus": "155Gd"}, "method": {"name": "r²SCAN+rVV10", "program": "dft", "known_error": "In our tests its isomer shifts missed 17 measured ones by 0.02 mm/s on average, of a range of 0.7."}, "notes": ["The parameters are for atoms at rest. Velocities are for the γ ray of 86.5 keV. The coupling is eQVzz, for the ground level's tabulated quadrupole moment Q of +1270 mb (Stone, IAEA, INDC(NDS)-0833, 2021).", "The isomer shift is against a source in SmPd₃, from the density at the nucleus by a straight line that is fitted to the measured shifts of 17 sites. Thirteen of those sites are in closely related silicides, and none is in an oxide. In our tests on three metals, Vzz was 0.4 to 1.6 times the measured one.", "Spin–orbit coupling is left out, which can move the gradients at and beside Gd. In our tests it moved some heavy elements' by next to nothing, and Bi's in Bi₂Se₃ by over half.", "The gradients are those of the magnetic state, whose order, uneven filling of the orbitals or slight distortion can give a site a gradient or an asymmetry that the structure's symmetry forbids.", "The remaining notes are on the crystal's structure and ground state.", "The gap in r²SCAN+rVV10 is typically 20 to 30% too narrow, by our tests.", "r²SCAN+rVV10 can choose the wrong magnetic order, or give one to a crystal that really has none."], "caution": "The crystal's structure or ground state is in some doubt; see the notes after the results.", "values": {"sites": {"Gd": {"isomer_shift_mm_per_s": 0.6, "quadrupole_coupling_mm_per_s": -1.95, "Vzz_1e21_V_per_m2": -4.44, "asymmetry": 0.58, "Vzz_axis": "at 40° to its shortest bond (to O)"}}}, "structure": {"cell": {"a": 8.016, "b": 7.887, "c": 8.386, "beta": 117.45}, "sites": [["Gd", "2a", 0.1587, 0, 0.3149], ["H", "2a", 0.1314, 0.8368, 0.6175], ["H", "2a", 0.1279, 0.7131, 0.966], ["H", "2a", 0.1407, 0.0147, 0.8169], ["H", "2a", 0.2733, 0.4923, 0.6189], ["H", "2a", 0.3495, 0.5571, 0.1739], ["H", "2a", 0.3562, 0.0944, 0.8407], ["H", "2a", 0.3568, 0.4269, 0.0057], ["H", "2a", 0.43, 0.6513, 0.7511], ["H", "2a", 0.4857, 0.8227, 0.3252], ["C", "2a", 0.1154, 0.2075, 0.6301], ["C", "2a", 0.1408, 0.3632, 0.0741], ["C", "2a", 0.2152, 0.0547, 0.7418], ["C", "2a", 0.2632, 0.4942, 0.046], ["C", "2a", 0.404, 0.636, 0.4902], ["C", "2a", 0.4087, 0.5511, 0.6535], ["O", "2a", 0.0364, 0.8775, 0.0197], ["O", "2a", 0.0559, 0.2013, 0.4613], ["O", "2a", 0.0986, 0.3338, 0.7111], ["O", "2a", 0.155, 0.6126, 0.9103], ["O", "2a", 0.2204, 0.249, 0.1876], ["O", "2a", 0.2291, 0.9217, 0.6355], ["O", "2a", 0.2564, 0.7135, 0.3878], ["O", "2a", 0.4408, 0.9329, 0.2667], ["O", "2a", 0.4523, 0.1278, 0.5355]], "relaxed_in": "r²SCAN+rVV10", "starting_structure": "a measured one from the Crystallography Open Database"}, "ground_state": {"method": "r²SCAN+rVV10", "program": "dft", "energy_above_hull_meV_per_atom": 134, "magnetic_order": "ferromagnetic", "kind_of_order_is_decided_in_this_method": false}, "notes_on_the_results": {"notes": ["No hyperfine field is given, since in our tests at Eu and Gd its contact part was 3 to 8 times the whole measured field.", "The remaining notes are on the crystal's structure and ground state.", "The magnetic order is undecided, since the lowest states are too close to rank with confidence.", "The gap depends on the order: in r²SCAN+rVV10 and on the same k-points, another state, with opposed spins and no net moment, has a gap that is 0.06 eV wider."]}, "run_times": {"this_property": ["r²SCAN+rVV10 single point with electric field gradients (50 atoms, 90 k-points, spin-polarised): 2.4 min on 16 vCPUs (AMD EPYC)."]}}